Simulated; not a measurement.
{"formula": "EuInBr3", "space_group": "Cmcm", "property": "a calculation that gave no result", "of": {"calculation": "magnetocrystalline anisotropy", "settings": {"functional": "r2SCAN", "self-consistent": true}}, "method": {"name": "magnetocrystalline anisotropy, for the crystal as relaxed in r²SCAN+rVV10", "program": "dft"}, "notes": ["The remaining notes are on the crystal's structure and ground state.", "r²SCAN can make the volume of a compound of divalent Eu 5% too small.", "r²SCAN puts europium's filled 4f states too high, so the real gap may be much wider than r²SCAN's.", "r²SCAN+rVV10 can choose the wrong magnetic order, or give one to a crystal that really has none."], "caution": "The crystal's structure or ground state is in some doubt; see the notes after the results.", "structure": {"cell": {"a": 4.406, "b": 13.884, "c": 11.041}, "sites": [["Eu", "4a", 0, 0, 0], ["In", "4c", 0, 0.2526, 0.25], ["Br", "4c", 0, 0.9198, 0.25], ["Br", "8f", 0, 0.3589, 0.5532]], "relaxed_in": "r²SCAN+rVV10", "starting_structure": "a calculated one from the Alexandria database"}, "ground_state": {"method": "r²SCAN+rVV10", "program": "dft", "energy_above_hull_meV_per_atom": 42, "magnetic_order": "ferromagnetic", "kind_of_order_is_decided_in_this_method": false}, "notes_on_the_results": {"notes": ["The anisotropy is not settled, since the spins' response to spin–orbit coupling comes out unstable. An unstable response may be the method's fault, or the calculated collinear order may be no minimum.", "The remaining notes are on the crystal's structure and ground state.", "The magnetic order is undecided, since the lowest states are too close to rank with confidence.", "The gap depends on the order: in r²SCAN+rVV10 and on the same k-points, another state, with opposed spins and no net moment, has a gap that is 0.08 eV wider."]}, "run_times": {"this_calculation": ["r²SCAN single point with force-theorem magnetic anisotropy, stopped by an error, 3 runs (10 atoms, 48 k-points, spin-polarised): 28 to 56 s each on 16 vCPUs (Intel Xeon), summing to 2.1 min."]}}